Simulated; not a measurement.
{"formula": "C7H6BFO2", "space_group": "P-1", "property": "band gap under pressure", "method": {"name": "r²SCAN+rVV10, from cells of slightly less and more volume with the shape and atoms relaxed, at 0 K", "program": "dft", "known_error": "In our tests of r²SCAN on nine mostly stiff crystals without moments, the gap's dE/d ln V was on average 1.0 eV from the measured one and its dE/dP 7 meV per GPa, though a soft crystal's error per GPa can be many times that."}, "notes": ["Its molecules, chains or layers are only weakly bound to one another, so the modulus, and any slope per GPa, is rough.", "The remaining notes are on the crystal's structure and ground state.", "In a crystal of molecules, the gap in r²SCAN+rVV10 was typically 35 to 45% narrower than by G₀W₀ in our tests."], "caution": "Some of these results are doubtful; see the notes after them.", "structure": {"cell": {"a": 3.778, "b": 6.251, "c": 13.835, "alpha": 97.7, "beta": 92.81, "gamma": 100.65}, "sites": [["C", "2i", 0.0126, 0.1666, 0.1084], ["C", "2i", 0.0273, 0.6201, 0.3108], ["C", "2i", 0.0684, 0.7303, 0.7933], ["C", "2i", 0.0737, 0.496, 0.2222], ["C", "2i", 0.1573, 0.481, 0.6181], ["C", "2i", 0.2511, 0.8366, 0.7232], ["C", "2i", 0.2894, 0.7063, 0.6369], ["H", "2i", 0.1352, 0.7956, 0.3256], ["H", "2i", 0.1649, 0.0349, 0.1127], ["H", "2i", 0.2016, 0.3892, 0.5492], ["H", "2i", 0.2319, 0.8988, 0.9399], ["H", "2i", 0.3583, 1.0118, 0.7349], ["H", "2i", 0.4248, 0.2945, 0.9565], ["B", "2i", 0.2711, 0.5405, 0.1296], ["O", "2i", 0.2266, 0.3416, 0.0664], ["O", "2i", 0.4615, 0.7283, 0.1055], ["F", "2i", 0.4646, 0.8043, 0.5668]], "relaxed_in": "r²SCAN+rVV10", "starting_structure": "a measured one from the Crystallography Open Database"}, "values": {"gap_slope_with_pressure_meV_per_GPa": -188, "gap_slope_with_log_volume_eV": 2.2, "least_direct_gap_slope_with_log_volume_eV": 0.71, "hydrostatic_bulk_modulus_GPa": 11.7}, "ground_state": {"method": "r²SCAN+rVV10", "program": "dft", "energy_above_hull_meV_per_atom": 257, "band_gap_eV": 4.23, "magnetic_order": "none"}, "notes_on_the_results": {"notes": ["With 2% less and more volume (steps of 0.02 in ln V), and the shape and atoms relaxed, the pressure changes by +0.25 and −0.21 GPa, which is a bulk modulus of 11.7 GPa. Each 1% of volume changes a by 0.47%, b by 0.25% and c by 0.29%, and the angles too.", "The r²SCAN+rVV10 gap changes by −45 meV when squeezed and by +44 meV when stretched, so dE/d ln V is 2.20 eV and dE/dP is −188.1 meV per GPa.", "The least direct gap changes by −14 meV when squeezed and by +14 meV when stretched, so its dE/d ln V is 0.71 eV and its dE/dP is −60.2 meV per GPa.", "A slope of under 1 eV in the volume is within the method's error, so even its sign is unsure.", "The remaining notes are on the crystal's structure and ground state.", "Its volume ends 5% smaller than in the measured structure from which it began. The calculation leaves out thermal and zero-point expansion."]}, "run_times": {"this_property": ["r²SCAN+rVV10 relaxation in a fixed cell, 11 runs (34 atoms, 140 k-points): from 15 s (1 step) to 53 s (6 steps) on 16 vCPUs, summing to 5.1 min.", "r²SCAN+rVV10 single point with band energies, 3 runs (34 atoms, bands at 62 k-points): from 8 s (36 k-points) to 9 s (32 k-points) on 16 vCPUs (AMD EPYC), summing to 26 s.", "Together these used 89 vCPU-minutes."]}}